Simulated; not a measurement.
{"formula": "Sc2Co3Ga5", "space_group": "Ibam", "property": "orbital make-up of the electronic states", "method": {"name": "r²SCAN, with Löwdin's projections of the states", "program": "our DFT code", "known_error": "In our tests on 61 crystals, our DFT code and VASP agreed within 0.05 eV on a centre and 1 point on a share nine times in ten, but another choice of orbitals often changes a share by 10 to 60% of itself, and typically moves a centre by 0.1 eV, or by 0.3 for an early metal's d and 0.7 for a metal's p."}, "notes": ["Our DFT code projects the states on free atoms' orbitals, made orthogonal by Löwdin's method, and our own script averages over energy, so counts and shares are approximate.", "A shell's centre is the mean energy of the middle 80% of its filled states, over all its element's atoms, and its marks are the means around their 10% and 90% points. Its count includes its share of the bonds, so a formally empty shell has one too.", "Energies are from the Fermi level, and states are counted down to −12 eV, or −17 for Sc 3d, Ga 4s and Ga 4p. A shell may have gaps between its marks, so its centre is a mean and needn't be a level. Weight in a distant band can pull a mark far out, and the centre too.", "Densities of states are of both spins, and are converged to about 5%, except beside narrow peaks and in dips. Those at the Fermi level are averaged over about 0.1 eV, so beside a steep edge they take in its tail.", "The rest of the states lies in shells that aren't named, such as most elements' outer s, or in no orbital, as between the atoms. Most metals' empty p shells aren't projected on, so their neighbours' counts and shares take in part of that weight.", "The d shell of Sc is wide enough to take in part of the neighbours' states, so its weight in the filled states and at the Fermi level can be too high.", "The remaining notes are on the crystal's structure and ground state.", "r²SCAN puts the magnetic metals Cr, Fe and Co too low in energy beside many of their compounds, so one that has been made can seem unstable, most of all where that element is among its competing phases.", "r²SCAN can give a metal moments that are too large, or that the real one lacks, and can choose the wrong order."], "values": {"filled_shells": {"Sc 3d": {"electrons_per_atom": 1.8, "centre_eV": -2.03, "lower_mark_eV": -5.9, "upper_mark_eV": -0.4}, "Co 3d": {"electrons_per_atom": 8.0, "centre_eV": -1.68, "lower_mark_eV": -3.1, "upper_mark_eV": -0.6}, "Ga 4s": {"electrons_per_atom": 1.1, "centre_eV": -6.73, "lower_mark_eV": -9.8, "upper_mark_eV": -2.7}, "Ga 4p": {"electrons_per_atom": 2.4, "centre_eV": -3.43, "lower_mark_eV": -7.9, "upper_mark_eV": -0.8}}, "states_at_the_fermi_level_per_eV_per_atom": 0.35, "mean_states_per_eV_per_atom_in_ranges_from_the_fermi_level": {"−1.5 to 0 eV": 1.02, "−0.3 to 0 eV": 0.43, "0 to 0.3 eV": 0.43, "0 to 1.5 eV": 0.51}, "shares_at_the_fermi_level_percent": {"Co 3d": 45, "Ga 4p": 26, "Sc 3d": 22, "Ga 4s": 2, "the rest": 5}, "states_at_the_fermi_level_per_eV_per_atom_of_its_element": {"Sc 3d": 0.38, "Co 3d": 0.52, "Ga 4s": 0.016, "Ga 4p": 0.18}}, "structure": {"cell": {"a": 9.236, "b": 12.36, "c": 5.236}, "sites": [["Sc", "8j", 0.2193, 0.3485, 0], ["Co", "4a", 0, 0, 0.25], ["Co", "8j", 0.0769, 0.6535, 0], ["Ga", "4b", 0.5, 0, 0.25], ["Ga", "8g", 0, 0.1991, 0.25], ["Ga", "8j", 0.1927, 0.0803, 0]], "relaxed_in": "r²SCAN", "starting_structure": "a calculated one from the Alexandria database"}, "ground_state": {"method": "r²SCAN", "program": "our DFT code", "energy_above_hull_meV_per_atom": 47, "magnetic_order": "antiferromagnetic"}, "notes_on_the_results": {"notes": ["Within 1.5 eV of the Fermi level the density of states, per eV and atom and averaged over about 0.1 eV, is highest (1.58) at −1.40 eV. It stays above half of that from −2.63 to −0.43 eV, which reaches beyond those 1.5 eV. Within 1.5 eV of the Fermi level it is lowest (0.35) at the Fermi level."]}, "run_times": {"this_property": ["Our DFT code, r²SCAN single point with density of states (40 atoms, 84 k-points, 546-point k-mesh for the density of states, spin-polarised): 5.3 min on 16 vCPUs (AMD EPYC)."]}}